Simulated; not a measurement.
{"reaction": "Lu(NEtMe)3 → Lu(NEtMe)2 + NEtMe", "what": "Loss of NEtMe from tris(ethylmethylamido)lutetium as a radical, in the gas", "ligands": {"NEtMe": "ethylmethylamido"}, "about": "Each species is calculated as one uncharged molecule in vacuum, in its lowest form found, whatever its form in a real solid, liquid or vapour. Molecules are chosen to fill series, and some have never been made.", "series": ["Loss of NEtMe from M(NEtMe)3 as a radical, in the gas", "Loss of X from LuX3 as a radical, in the gas"], "method": {"program": "The DFT code, in Gaussian basis sets, with all electrons and scalar relativity (X2C).", "structures": "Shapes, conformers and spins were searched with the learned potential OrbMol-v2. The lowest few of each spin were then relaxed in PBE0-D3(BJ), which also gave the harmonic vibrations. That used x2c-TZVPPall on C and H, and the energies' basis on other atoms.", "energies": "Single points on those structures, each with a search for lower electronic states, in x2c-TZVPPall (quadruple zeta from K on) with added diffuse functions, and with no counterpoise correction. Open shells are unrestricted, and so is a singlet where that lowers it. Each species has the spin that is lowest in ωB97M-V, which is the main method. ωB97M(2) is a double hybrid. Its second-order term can fail badly for a partly filled d shell, above all in the first row.", "CCSD(T)": "On restricted Hartree–Fock orbitals, in x2c-TZVPPall, plus MP2's change on going to x2c-QZVPPall with added diffuse functions. Hf to Hg instead have cc-pwCVTZ-PP and cc-pwCVQZ-PP, with core potentials. The valence is correlated, with any shells just under it, and the rest is frozen. It isn't extrapolated to a complete basis.", "thermal_terms": "An ideal gas at 1 bar, of rigid rotors with PBE0-D3(BJ)'s unscaled harmonic vibrations. The entropy of modes under about 100 cm⁻¹ is damped by Grimme's formula. Only one conformer counts, so entropies and free energies of floppy molecules are rough. All the methods share these terms, and the spin–orbit shift.", "charges_and_bond_orders": "Intrinsic charges and spin populations come from the DFT code's own form of intrinsic atomic orbitals, and bond orders are Wiberg–Mayer indices in similar orbitals.", "spin_orbit_coupling": "Its shift is that of self-consistent two-component PBE0, in a triple-zeta basis with spin–orbit core potentials on heavy atoms. A light degenerate radical has its first-order lowering instead, and a free F, Cl or Br atom has its hydride's shift plus that lowering (an atom's from the DFT code's built-in PBE atom)."}, "check_against_measurements": "This reaction counts as unchecked, as the check had too few cases like it. On 30 measured transition metals' bond enthalpies (nearly all to F, Cl or methyl, and none of them to Zr or Hf), ωB97M-V is off by a mean of 18 kJ/mol (4.8%), and passes the marks that were set beforehand.", "check_of_the_search": "Of 139 random reactions that were searched again, with 2.5 times the effort and other random starts, 0 of 263 species and 2 of 32 saddles came out over 4 kJ/mol lower. The largest fall in a barrier was 41 kJ/mol (13%). The reaction enthalpies moved by a mean of 0.1 kJ/mol (0.04%). That leaves out 1 whose repeat hadn't ended.", "products_less_reactants": {"enthalpy_at_298_K_kJ_per_mol": {"ωB97M-V": 355.6, "PBE0-D3(BJ)": 332.2, "r²SCAN-D4": 332.1, "ωB97M(2)": 346.2, "CCSD(T)": 354.3}, "agreement": "The 5 values agree on its sign. They span 23 kJ/mol, or 7% of ωB97M-V's.", "its_parts_kJ_per_mol": {"ωB97M-V electronic energy": 362.1, "spin–orbit shift": 0.0, "PBE0-D3(BJ) zero-point energy": -7.2, "heating to 298 K": 0.7}, "PBE0-D3(BJ)_entropy_at_298_K_J_per_mol_K": 215, "ωB97M-V_Gibbs_energy_at_1_bar_kJ_per_mol": {"298 K": 291, "500 K": 247, "700 K": 203}, "D3(BJ)_dispersion's_part_of_PBE0's_value_kJ_per_mol": 24.2}, "the_broken_bond_in_PBE0-D3(BJ)": {"ligand": "NEtMe", "distances_Å": {"Lu–N": 2.117}, "bond_order": 0.9, "relaxed_force_constant_N_per_m": 231, "ligand's_intrinsic_charge_e": -0.37, "ligand's_Bader_charge_e": -0.68, "electronic_energy_to_part_the_unrelaxed_fragments_kJ_per_mol": 348, "their_relaxation_afterwards_kJ_per_mol": {"the rest": -8, "the ligand": -3}}, "ceilings_on_the_rate": {"method": "A rough ceiling, as no path was searched: the equilibrium constant, times the rate at which the two products would rejoin if every collision of hard spheres 5 Å across did so, and at most kT/h. A barrier to rejoining, a change of spin or the need to line up makes the real rate lower, perhaps by powers of ten. It's the forward rate alone, in the high-pressure limit, so a small molecule at a reactor's pressure can be far slower, and a surface far faster. The rates aren't checked against measurements, and an error of 10 kJ/mol changes one 8-fold at 300 °C. The methods share their entropies, whose error can be tenfold too, and isn't in the spread.", "200 °C": {"log10_of_the_rate_per_s": {"ωB97M-V": -18.1, "PBE0-D3(BJ)": -15.6, "r²SCAN-D4": -15.6, "ωB97M(2)": -17.1, "CCSD(T)": -18.0}, "spread_across_methods_in_powers_of_ten": 2.6, "in_ωB97M-V": {"set_by": "the products' parting", "ΔH_kJ_per_mol": 354, "log10_of_the_prefactor_of_exp(−ΔH/RT)_per_s": 20.9}}, "300 °C": {"log10_of_the_rate_per_s": {"ωB97M-V": -11.3, "PBE0-D3(BJ)": -9.2, "r²SCAN-D4": -9.2, "ωB97M(2)": -10.5, "CCSD(T)": -11.2}, "spread_across_methods_in_powers_of_ten": 2.1, "in_ωB97M-V": {"set_by": "the products' parting", "ΔH_kJ_per_mol": 353, "log10_of_the_prefactor_of_exp(−ΔH/RT)_per_s": 20.8}}, "400 °C": {"log10_of_the_rate_per_s": {"ωB97M-V": -6.5, "PBE0-D3(BJ)": -4.7, "r²SCAN-D4": -4.7, "ωB97M(2)": -5.8, "CCSD(T)": -6.4}, "spread_across_methods_in_powers_of_ten": 1.8, "in_ωB97M-V": {"set_by": "the products' parting", "ΔH_kJ_per_mol": 351, "log10_of_the_prefactor_of_exp(−ΔH/RT)_per_s": 20.7}}}, "species": [{"species": "Lu(NEtMe)3", "name": "tris(ethylmethylamido)lutetium", "formula": "C9H24LuN3", "spin": "singlet", "starts_relaxed": {"by the learned potential": 48, "by DFT, until clearly higher": 2}, "in_PBE0-D3(BJ)": {"bonds_to_the_centre": [{"ligand": "NEtMe", "count": 3, "distances_Å": {"Lu–N": 2.116}, "bond_order": 0.9, "relaxed_force_constant_N_per_m": 232, "ligand's_intrinsic_charge_e": -0.37}], "angles_degrees": {"N–Lu–N": [110]}, "centre's_charge_e": {"intrinsic": 1.12, "Bader": 2.04}, "dipole_moment_D": 3.25, "highest_filled_level_eV": -5.29, "orbital_gap_eV": 4.16, "zero_point_energy_kJ_per_mol": 857.0, "entropy_at_298_K_J_per_mol_K": 604, "strongest_harmonic_infrared_bands_[cm⁻¹,km/mol]": [[1203, 220], [1247, 230], [2924, 279], [2938, 874], [2970, 174]], "atoms_Å": "Lu 0.000 0.000 0.000; C -1.566 0.733 -2.530; C -2.040 -0.675 -2.211; N -1.294 -1.243 -1.122; C -1.617 -2.626 -0.908; H -1.689 1.406 -1.672; H -0.509 0.726 -2.833; H -2.122 1.174 -3.358; H -1.939 -1.294 -3.120; H -3.123 -0.645 -1.995; H -1.022 -3.037 -0.088; H -1.425 -3.244 -1.801; H -2.677 -2.776 -0.646; C 2.238 -2.012 -0.599; C 2.024 -2.149 0.899; N 1.101 -1.160 1.386; C 1.005 -1.170 2.820; H 1.302 -2.146 -1.156; H 2.940 -2.754 -0.980; H 2.663 -1.027 -0.840; H 1.678 -3.175 1.117; H 3.001 -2.053 1.405; H 1.978 -0.981 3.306; H 0.310 -0.399 3.164; H 0.641 -2.133 3.212; C 1.059 2.489 1.440; C -0.429 2.504 1.747; N -1.122 1.478 1.017; C -2.548 1.574 1.169; H 1.595 3.268 1.985; H 1.521 1.534 1.718; H 1.235 2.678 0.372; H -0.569 2.397 2.838; H -0.831 3.501 1.496; H -2.869 1.458 2.217; H -2.940 2.546 0.827; H -3.050 0.793 0.592"}}, {"species": "Lu(NEtMe)2", "name": "bis(ethylmethylamido)lutetium", "formula": "C6H16LuN2", "spin": "doublet", "⟨S²⟩_in_ωB97M-V": 0.751, "starts_relaxed": {"by the learned potential": 32, "by DFT, until clearly higher": 3}, "in_PBE0-D3(BJ)": {"bonds_to_the_centre": [{"ligand": "NEtMe", "count": 1, "distances_Å": {"Lu–N": 2.078}, "bond_order": 0.98, "relaxed_force_constant_N_per_m": 263, "ligand's_intrinsic_charge_e": -0.37}, {"ligand": "NEtMe", "count": 1, "distances_Å": {"Lu–N": 2.093}, "bond_order": 0.96, "relaxed_force_constant_N_per_m": 250, "ligand's_intrinsic_charge_e": -0.38}], "angles_degrees": {"N–Lu–N": [115]}, "centre's_charge_e": {"intrinsic": 0.75, "Bader": 1.38}, "centre's_intrinsic_spin_population": 0.95, "dipole_moment_D": 0.58, "highest_filled_level_eV": -4.07, "orbital_gap_eV": 2.36, "zero_point_energy_kJ_per_mol": 572.1, "entropy_at_298_K_J_per_mol_K": 505, "strongest_harmonic_infrared_bands_[cm⁻¹,km/mol]": [[1255, 82], [2945, 142], [2958, 302], [2996, 126], [3119, 119]], "atoms_Å": "Lu 0.000 0.000 0.000; C 0.944 -1.211 3.935; C 1.605 -0.467 2.782; N 0.693 0.268 1.940; C 0.164 1.455 2.570; H 0.213 -1.929 3.556; H 0.424 -0.529 4.609; H 1.687 -1.754 4.523; H 2.149 -1.188 2.162; H 2.371 0.213 3.188; H -0.463 1.248 3.448; H 0.959 2.148 2.886; H -0.477 2.015 1.870; C -0.299 -1.091 -3.036; C 0.201 -2.253 -2.202; N 0.369 -1.891 -0.818; C 0.835 -3.008 -0.034; H 0.403 -0.249 -3.010; H -0.421 -1.374 -4.082; H -1.274 -0.735 -2.682; H -0.505 -3.095 -2.299; H 1.152 -2.616 -2.626; H 0.935 -2.735 1.021; H 0.142 -3.861 -0.080; H 1.817 -3.374 -0.372"}}, {"species": "NEtMe", "name": "ethylmethylaminyl radical", "formula": "C3H8N", "smiles": "CC[N]C", "spin": "doublet", "⟨S²⟩_in_ωB97M-V": 0.754}], "run_times": ["search over shapes, conformers and spins, with the learned potential OrbMol-v2, 3 runs (12 to 37 atoms): 22 to 494 s each on 4 vCPUs (AMD EPYC, Intel Xeon).", "PBE0-D3(BJ) relaxations and vibrations, in the DFT code, 2 runs (25 to 37 atoms): 714 to 734 s each on 16 vCPUs (AMD EPYC).", "single points in four functionals, with PBE0's charges and bond orders, in the DFT code, 2 runs (25 to 37 atoms): 297 to 306 s each on 16 vCPUs (AMD EPYC).", "PBE0-D3(BJ) relaxations and vibrations, in the DFT code (12 atoms): 32 s on 4 vCPUs (AMD EPYC).", "single points in four functionals, with PBE0's charges and bond orders, in the DFT code (12 atoms): 47 s on 4 vCPUs (AMD EPYC).", "PBE0 single points without and with spin–orbit coupling, in the DFT code (37 atoms): 50 s on 16 vCPUs (AMD EPYC).", "CCSD(T) in a triple-zeta basis, and MP2 in a quadruple-zeta one, in the DFT code, 2 runs (25 to 37 atoms): 101 to 119 s each on one H200.", "PBE0 single points without and with spin–orbit coupling, in the DFT code (25 atoms): 315 s on 8 vCPUs (AMD EPYC).", "PBE0 single points without and with spin–orbit coupling, in the DFT code (12 atoms): 33 s on 4 vCPUs (AMD EPYC).", "CCSD(T) in a triple-zeta basis, and MP2 in a quadruple-zeta one, in the DFT code (12 atoms): 94 s on 8 vCPUs (AMD EPYC).", "PBE0-D3(BJ) single points of the two unrelaxed fragments, in the DFT code (25 atoms): 28 s on 16 vCPUs (AMD EPYC)."]}